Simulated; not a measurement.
{"formula": "BaLaCrTiO6", "space_group": "F-43m", "property": "band gap", "method": {"name": "HSE06, without phonons or spin–orbit coupling", "program": "dft", "known_error": "In our tests on 44 magnetic insulators of 3d metals, HSE06 missed the measured gap, mostly an edge of absorption, by 0.7 eV on average, and was usually too wide."}, "notes": ["Whether the gap is direct is judged in the zone of the magnetic cell, which is twice as large as the crystal's primitive cell and folds its bands.", "Excitations within a partly filled d shell can absorb light far below this gap.", "The remaining notes are on the crystal's structure and ground state.", "r²SCAN+U can choose the wrong magnetic order, or give one to a crystal that really has none."], "values": {"band_gap_eV": 3.32, "gap_type": "indirect", "least_direct_gap_eV": 3.53, "sizes_of_the_largest_moments_within_atomic_spheres_μB": {"Cr": 2.4}}, "structure": {"cell": {"a": 7.877}, "sites": [["Ba", "4a", 0, 0, 0], ["La", "4b", 0.5, 0.5, 0.5], ["Cr", "4c", 0.25, 0.25, 0.25], ["Ti", "4d", 0.75, 0.75, 0.75], ["O", "24g", 0.5016, 0.25, 0.25]], "relaxed_in": "r²SCAN+U (U = 1 eV on Cr and 1.4 eV on Ti)", "starting_structure": "a calculated one from the Materials Project"}, "ground_state": {"method": "r²SCAN+U", "program": "dft", "energy_above_hull_meV_per_atom": 37, "band_gap_eV": 2.14, "magnetic_order": "antiferromagnetic"}, "run_times": {"this_property": ["HSE06 single point with band energies (20 atoms, 32 k-points, bands at 1 k-point, spin-polarised): 55 s on 16 vCPUs (AMD EPYC)."]}}